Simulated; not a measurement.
{"formula": "Cu3Ni3Se8", "space_group": "R-3m", "property": "magnetic ground state among collinear orders", "method": {"name": "r²SCAN", "program": "dft", "known_error": "On metals of V to Ni other than oxides and halides in our tests, it told rightly whether a magnet has a net moment or is an antiferromagnet in 82 of 96, made strong magnets' net moments 14% too large on average, and gave moments to 13 of 22 that have no magnetic order. Its competing phases and elements may have used any of our builds. Put on one zero, their energies agreed within 0.13 meV per atom in nine of ten, but about one magnetic run in fifty ended in another state."}, "notes": ["The moments are spins alone, and a site's is that within a sphere whose radius is about 0.4 of its atom's shortest bond.", "A label such as Cu1 counts that element's sites, in the structure's order.", "The polarisation is averaged over about 0.1 eV.", "Moments that are too large can reverse the polarisation's sign, as they do in iron.", "In our tests r²SCAN made most magnetic metals' net moments too large, a few by over half. A weak moment can be several times too large, and even a large one may not be real.", "Without a U, r²SCAN can turn an insulating sulfide or selenide with moments into a metal, as r²SCAN did GaV₄S₈ in our tests, though most such metals had no gap in HSE06 either."], "caution": "Some of these results are doubtful; see the notes after them.", "values": {"magnetic_order": "ferromagnetic", "kind_of_order_is_decided_in_this_method": true, "net_moment_μB_per_formula_unit": 1.7, "magnetisation_T": 0.076, "site_moments_μB": {"Cu1": 0.04, "Ni": 0.54}, "spin_polarisation_at_fermi_level_percent": 39, "list_of_orders": [{"order": "parallel spins", "energy_meV_per_magnetic_atom": 0}, {"order": "spins opposed in 2/3 of the Ni–Ni pairs at 3.57 Å, 2/3 at 6.19 Å and 2/3 at 6.21 Å", "energy_meV_per_magnetic_atom": 10.2}, {"order": "spins opposed in none of the Ni–Ni pairs at 3.57 Å, none at 6.19 Å and half at 6.21 Å", "energy_meV_per_magnetic_atom": 12.9}, {"order": "spins opposed in 1/3 of the Ni–Ni pairs at 3.57 Å, 2/3 at 6.19 Å and 1/3 at 6.21 Å (0.3 μB on Ni)", "energy_meV_per_magnetic_atom": 16.1}]}, "structure": {"cell": {"a": 7.142, "c": 17.574}, "sites": [["Cu", "3a", 0, 0, 0], ["Cu", "6c", 0, 0, 0.3759], ["Ni", "9d", 0.5, 0, 0.5], ["Se", "6c", 0, 0, 0.2397], ["Se", "18h", 0.1546, 0.8454, 0.0892]], "relaxed_in": "r²SCAN", "starting_structure": "a calculated one from the Alexandria database"}, "ground_state": {"method": "r²SCAN", "program": "dft", "energy_above_hull_meV_per_atom": 26}, "notes_on_the_results": {"notes": ["By their coarse meshes of k-points, the list's energies can be several meV off.", "This is the lowest state found from nine collinear starts. The list's distances and energies, per Ni, are from rougher runs with fewer k-points, on the structure relaxed from parallel spins. With the two compared states relaxed and with the full k-points, the best other state lies 10.7 meV per Ni higher. The list leaves out further states, from +16.3 up."]}}